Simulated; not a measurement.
{"formula": "TlInP2Se6", "space_group": "P-1", "property": "relaxed structure and ground state", "method": {"name": "LAK", "program": "VASP 6.6.1", "in_general": "The crystal is relaxed with density functional theory in VASP, a plane-wave PAW code, using LAK, a meta-GGA functional, with spin. DFT starts from a learned potential's guess (PET-MAD or PET-OMat) where that lies near the starting structure, and from the starting structure too where the guess goes far. A few collinear magnetic orders are tried wherever a moment survives, and the relaxation keeps the starting symmetry unless such an order lowers it. All this is at 0 K, for perfectly ordered crystals, without zero-point energy, spin–orbit coupling, a Hubbard U or long-range dispersion forces. VASP gives the energies, forces and stresses, and our own optimiser moves the atoms and the cell, with the stress corrected for the finite cutoff.", "caveats": ["Spin–orbit coupling, which is left out, may narrow this gap. In our tests on 202 insulators with thallium, pooled over methods from PBE and r²SCAN to hybrids and G₀W₀, it took 0.15 eV off the gap in the median, and up to 1.0."]}, "values": {"volume_Å3_per_atom": 29.3, "density_g_per_cm3": 4.85, "formation_energy_eV_per_atom": -0.389, "band_gap_eV": 1.95, "least_direct_gap_eV": 2.07, "magnetic_order": "none"}, "structure": {"cell": {"a": 6.635, "b": 7.918, "c": 12.44, "alpha": 100.79, "beta": 93.77, "gamma": 112.58}, "sites": [["Tl", "2i", 0.1876, 0.3233, 0.0414], ["In", "2i", 0.2931, 0.0685, 0.5916], ["P", "2i", 0.0752, 0.6665, 0.2964], ["P", "2i", 0.1978, 0.9462, 0.2466], ["Se", "2i", 0.0461, 0.2751, 0.541], ["Se", "2i", 0.0891, 0.9797, 0.7708], ["Se", "2i", 0.1834, 0.543, 0.828], ["Se", "2i", 0.3227, 0.9204, 0.0923], ["Se", "2i", 0.3609, 0.5925, 0.3187], ["Se", "2i", 0.4604, 0.1471, 0.3876]], "relaxed_in": "LAK", "starting_structure": "a measured one from the Crystallography Open Database", "before_relaxation": {"space_group": "P-1", "cell": {"a": 6.431, "b": 7.5, "c": 12.124, "alpha": 100.55, "beta": 93.74, "gamma": 113.45}, "sites": [["Tl", "2i", 0.1888, 0.3281, 0.0387], ["In", "2i", 0.2938, 0.0696, 0.5937], ["P", "2i", 0.066, 0.6531, 0.2967], ["P", "2i", 0.1999, 0.946, 0.2467], ["Se", "2i", 0.0563, 0.285, 0.5373], ["Se", "2i", 0.0946, 0.9807, 0.7765], ["Se", "2i", 0.2043, 0.5604, 0.8306], ["Se", "2i", 0.329, 0.9095, 0.0897], ["Se", "2i", 0.3573, 0.5744, 0.3171], ["Se", "2i", 0.4689, 0.1586, 0.39]]}}, "measured": ["Measured at 175 K: a = 6.431 Å, b = 7.500 Å, c = 12.124 Å, α = 100.55°, β = 93.74° and γ = 113.45° (McGuire et al., Chemistry of Materials, 2005; COD 4000513). The relaxed volume is 12.4% larger. In the measured cell, the relaxed fractional coordinates put every atom within 0.15 Å of its measured place."], "notes_on_the_results": {"notes": ["Relaxed TlInP₂Se₆: space group P-1, 20 atoms in the primitive cell, 29.30 Å³ per atom, 4.85 g/cm³", "Neighbours: Tl has 7 Se at 3.32 to 3.78 Å [1 more Se at 4.03 Å]. In has 6 Se at 2.74 to 2.91 Å [InSe₆ octahedron, angles 82 to 103°]. P1 and P2 have 3 Se at 2.14 to 2.26 Å and 1 P at 2.27 Å. Se1 and Se6 have 1 P at 2.25 to 2.26 Å and 2 In at 2.81 to 2.91 Å. Se2 has 1 P at 2.21 Å, 1 In at 2.75 Å (P–Se–In 104°) and 2 Tl at 3.72 and 3.75 Å. Se3 has 1 P at 2.14 Å and 2 Tl at 3.42 and 3.44 Å. Se4 has 1 P at 2.15 Å and 2 Tl at 3.32 and 3.78 Å. Se5 has 1 P at 2.20 Å, 1 In at 2.74 Å (P–Se–In 104°) and 1 Tl at 3.55 Å. The shortest Tl–P distance is 3.96 Å.", "DFT ends in this structure both from the starting structure and from a learned potential's guess.", "Formation energy: −0.389 eV per atom, from hcp Tl (space group P6_3/mmc), tetragonal In (space group I4/mmm), black P (space group Cmce; measured enthalpies usually start from red P or else from white P, which lies higher) and trigonal Se (space group P3_121).", "Magnetism: no moments survive from a start with parallel spins.", "Band gap (LAK): 1.95 eV, indirect, from a point near k = (0.42, −0.32, 0.47) to a point near k = (0.01, −0.05, 0.39). The least direct gap is 2.07 eV, at a point near k = (−0.47, 0.35, 0.39). Spin–orbit coupling, which is left out, may narrow this gap. In our tests on 202 insulators with thallium, pooled over methods from PBE and r²SCAN to hybrids and G₀W₀, it took 0.15 eV off the gap in the median, and up to 1.0. Here k is in the reciprocal axes of the conventional cell."]}, "run_times": {"this_calculation": ["VASP, LAK single point (20 atoms, 12 k-points, spin-polarised, light settings): 5.3 min on 16 vCPUs (Intel Xeon).", "VASP, LAK single point (20 atoms, 12 k-points, spin-polarised, light settings): 8.0 min on 4 vCPUs (AMD EPYC).", "The learned potential PET-OMat, finite-difference Hessian to precondition DFT's relaxation, 4 runs (20 atoms): 9 to 17 s each on 4 vCPUs (AMD EPYC), summing to 52 s.", "VASP, LAK relaxation, 4 runs (20 atoms): from 7.4 min (6 k-points, 5 steps) to 21 min (12 k-points, 10 steps) on 16 vCPUs (AMD EPYC), summing to 57 min.", "VASP, LAK single point with band energies (20 atoms, 18 k-points, bands at 252 k-points): 34 min on 16 vCPUs (Intel Xeon).", "Together these used 26 vCPU-hours."]}}